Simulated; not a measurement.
{"formula": "Ba3(UO2)2(As2O7)(AsO4)2", "space_group": "C2/c", "property": "effective masses", "method": {"name": "r²SCAN without spin–orbit coupling or phonons, as the bare bands' conductivity masses, averaged over each edge's carriers at 300 K", "program": "The DFT code and BoltzTraP2 26.3.1"}, "notes": ["A carrier's mass is the harmonic mean over directions.", "The distance to the next band is the least at one k-point, among the states within 0.1 eV of the edge.", "A density-of-states mass gives the effective density of states at 300 K, and can lie under the conductivity mass where a band isn't parabolic.", "Values are capped at 50 mₑ. A heavier mass is only rough, and the interpolation's noise can make it far too light.", "In reality an actinide's 5f bands are much changed by spin–orbit coupling and by correlation, which are left out, so the figures for any edge that is made of them are only a rough guide.", "Coordinates of k are in the reciprocal axes of the conventional cell.", "The remaining notes are on the crystal's structure and ground state.", "Where empty 5f levels set the gap, that in r²SCAN can be far narrower than a hybrid functional's, and we haven't tested it against measurement.", "With spin–orbit coupling a gap in r²SCAN is usually too narrow, so it needn't be nearer the real one than the gap without."], "caution": "Some of these results are doubtful; see the notes after them.", "values": {"electron_mass_mₑ": "over 50", "electron_masses_by_direction_mₑ": {"along c": "over 50", "along b": "over 50", "normal to the bc plane": "over 50"}, "electron_density_of_states_mass_mₑ": 34, "effective_density_of_conduction_states_at_300_K_per_cm3": 5.1e+21, "conduction_bottom_at": "zone-boundary point k = (1, 0, 0)", "distance_to_the_next_conduction_band_eV": 0.0, "hole_mass_mₑ": 19, "hole_masses_by_direction_mₑ": {"at 10° from [10−1]": 9.4, "along b": 36, "at 26° from [101]": 41}, "hole_density_of_states_mass_mₑ": 15, "effective_density_of_valence_states_at_300_K_per_cm3": 1.5e+21, "valence_top_at": "near k = (0, 0.5, 0)", "distance_to_the_next_valence_band_eV": 0.0}, "structure": {"cell": {"a": 19.189, "b": 9.636, "c": 9.636, "beta": 95.25}, "sites": [["Ba", "4e", 0, 0.1186, 0.25], ["Ba", "8f", 0.1321, 0.4586, 0.6053], ["U", "8f", 0.182, 0.0331, 0.0754], ["As", "8f", 0.0408, 0.2498, 0.9059], ["As", "8f", 0.1894, 0.2503, 0.3244], ["O", "4e", 0, 0.8222, 0.25], ["O", "8f", 0.0183, 0.3069, 0.4915], ["O", "8f", 0.0731, 0.0966, 0.9712], ["O", "8f", 0.0954, 0.3728, 0.8635], ["O", "8f", 0.1257, 0.2572, 0.1912], ["O", "8f", 0.1331, 0.0395, 0.7074], ["O", "8f", 0.1595, 0.1788, 0.4679], ["O", "8f", 0.212, 0.4141, 0.3696], ["O", "8f", 0.2321, 0.105, 0.9454], ["O", "8f", 0.2484, 0.3478, 0.7382]], "relaxed_in": "r²SCAN", "starting_structure": "a measured one from the Crystallography Open Database"}, "ground_state": {"method": "r²SCAN", "program": "dft", "energy_above_hull_meV_per_atom": 0, "magnetic_order": "none"}, "notes_on_the_results": {"notes": ["The conduction band comes within 0.02 eV of its bottom at a point near k = (0, 0.5, 0) too.", "Electrons, whose edge lies at the zone-boundary point k = (1, 0, 0): 110 mₑ along c, 850 along b and 2500 normal to the bc plane, with a harmonic mean of 280. Their band comes within 0.02 eV of that edge at a point near k = (0, 0.5, 0), where the gap counts as direct. Their density-of-states mass, with all bands and valleys, is 34.4 mₑ. At the edge's own wavevector, the next band lies 0.01 eV higher. Among the states within 0.1 eV of the edge, that vertical distance falls to zero.", "With spin–orbit coupling the conduction bottom is at Γ, so the electrons' masses may differ from these.", "With spin–orbit coupling the valence top is at Γ, so the holes' masses may differ from these.", "The interpolation failed our checks on a uniform k-mesh of 72 points, so these masses are from one of 162, with any finer points near the band edges.", "The remaining notes are on the crystal's structure and ground state.", "The ground state's band edges weren't searched for again with spin–orbit coupling, so its gap with that may be too wide."], "on_the_method": {"known_error": "We have no test on bands as narrow as its electrons' and holes', whose masses depend strongly on the functional, and whose real carriers often hop as small polarons."}}, "run_times": {"this_property": ["r²SCAN single point with band energies, 12 runs (56 atoms, 15 k-points): from 16 s (bands at 23 k-points) to 7.1 min (bands at 320 k-points) on 16 vCPUs, summing to 22 min.", "BoltzTraP2, band interpolation and Boltzmann transport, 2 runs (56 atoms, 30 bands): 6 s (92 irreducible k-points) and 45 s (662 irreducible k-points) on 4 vCPUs (AMD EPYC).", "Together these used 5.9 vCPU-hours."]}}